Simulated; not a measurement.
{"formula": "Nb2MnSi2", "space_group": "P4/mbm", "property": "relaxed structure and formation energy", "method": {"name": "r²SCAN", "program": "dft", "known_error": "On magnetic metals in our tests, it missed measured formation enthalpies by 0.08 eV per atom and volumes by 2% on average. Its competing phases and elements may have used any of our builds. Put on one zero, their energies agreed within 0.13 meV per atom in nine of ten, but about one magnetic run in fifty ended in another state."}, "notes": ["A learned potential took the relaxation's first steps, and DFT finished it. No distortion of lower symmetry was looked for, except any that an order of spins or orbitals brings, so the crystal may be unstable against one.", "The hull is built from a list of measured and predicted phases of these elements, in the same method. Most of those were relaxed by a learned potential and then loosely by DFT, which in a few left the potential's cell as it was.", "In our tests the cohesive energies of 22 transition metals missed by 0.4 eV per atom on average, and a compound carries its elements' errors in proportion.", "The states at the Fermi level are averaged over about 0.1 eV.", "The formation energy is relative to bcc Nb, antiferromagnetic δ-Mn (lower in r²SCAN than its usual form) and diamond Si.", "Our list of phases has no other structure of this formula, so none was compared.", "r²SCAN can give a metal moments that are too large, or that the real one lacks, and can choose the wrong order."], "caution": "Some of these results are doubtful; see the notes after them.", "structure": {"cell": {"a": 6.49, "c": 3.558}, "sites": [["Nb", "4g", 0.1722, 0.6722, 0], ["Mn", "2b", 0, 0, 0.5], ["Si", "4h", 0.3707, 0.8707, 0.5]], "relaxed_in": "r²SCAN", "before_relaxation": {"source": "a calculated one from the Alexandria database", "space_group": "P4/mbm", "cell": {"a": 6.437, "c": 3.616}, "sites": [["Nb", "4g", 0.1724, 0.6724, 0], ["Mn", "2b", 0, 0, 0.5], ["Si", "4h", 0.369, 0.869, 0.5]]}}, "values": {"formation_energy_eV_per_atom": -0.614, "energy_above_hull_meV_per_atom": 12, "cohesive_energy_eV_per_atom": 5.7, "band_gap_eV": 0.0, "states_at_fermi_level_per_eV_per_atom": 0.38, "unenhanced_sommerfeld_coefficient_mJ_per_K2_per_mol_of_atoms": 0.9, "density_g_per_cm3": 6.58, "volume_Å3_per_atom": 14.99, "magnetic_order": "antiferromagnetic", "kind_of_order_is_decided_in_this_method": true, "net_moment_μB_per_formula_unit": 0.0, "dimensions_of_bonding": 3, "is_polar": false, "nearest_neighbours_Å": {"Si–Si": 2.37, "Mn–Si": 2.55, "Nb–Si": 2.55}, "neighbours": {"Nb": "6 Si (2 at 2.55 and 4 at 2.66 Å), 4 Mn at 2.99 Å and 5 Nb (1 at 3.16 and 4 at 3.40 Å)", "Mn": "4 Si at 2.55 Å and 8 Nb at 2.99 Å [distorted cuboctahedron]", "Si": "1 Si at 2.37 Å, 6 Nb (2 at 2.55 and 4 at 2.66 Å) and 2 Mn at 2.55 Å"}, "shortest_distances_of_other_pairs_Å": {"Mn–Mn": 3.56}, "lowest_mixture_of_other_formulas": [{"formula": "NbMnSi", "space_group": "Pnma", "share_of_atoms": 0.6, "formation_energy_eV_per_atom": -0.61, "structure_is_by_analogy": true}, {"formula": "Nb5Si3", "space_group": "I4/mcm", "share_of_atoms": 0.229, "formation_energy_eV_per_atom": -0.738, "structure_is_from": "the Materials Project"}, {"formula": "NbSi2", "space_group": "P6_422", "share_of_atoms": 0.171, "formation_energy_eV_per_atom": -0.535, "structure_is_from": "the Materials Project"}], "energy_above_that_mixture_meV_per_atom": 12}, "notes_on_the_results": {"notes": ["In its magnetic order, a distortion shifts atoms by up to 0.02 Å, which is averaged out in the structure that is given."]}, "run_times": {"relaxation_and_ground_state": ["The learned potential PET-OMat, first guess at the structure, which DFT may not use (10 atoms): 6 s on 4 vCPUs (AMD EPYC).", "r²SCAN single point, 9 runs (spin-polarised): from 10 s (10 atoms, 72 k-points) to 55 s (20 atoms, 108 k-points, light settings) on 4 vCPUs (Intel Xeon), summing to 3.8 min.", "r²SCAN single point, 9 runs (spin-polarised): from 16 s (20 atoms, 108 k-points, light settings) to 60 s (40 atoms, 144 k-points) on 16 vCPUs (Intel Xeon), summing to 4.4 min.", "r²SCAN relaxation, 4 runs (spin-polarised): from 13 s (10 atoms, 224 k-points, 5 steps) to 53 s (40 atoms, 64 k-points, 5 steps) on 16 vCPUs (Intel Xeon), summing to 1.9 min.", "r²SCAN single point with band energies (40 atoms, 144 k-points, bands at 63 k-points, spin-polarised): 1.7 min on 16 vCPUs (Intel Xeon).", "Together these used 2.4 vCPU-hours."]}}